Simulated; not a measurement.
{"formula": "Sr3As2O", "space_group": "Pbam", "property": "electric field gradients and quadrupole couplings", "method": {"name": "r²SCAN+rVV10", "program": "dft", "known_error": "In our tests on 74 crystals, 83 quadrupole couplings of various elements lay typically 10% from the measured ones, and within 25% four times in five, though small ones can be far off."}, "notes": ["The gradients are for atoms at rest. Vzz is the tensor's principal value of largest size. A coupling is the size of eQVzz/h, for the isotope's tabulated quadrupole moment Q (Stone, IAEA, INDC(NDS)-0833, 2021). A site's number counts its element's sites in the structure's order."], "caution": "The crystal's structure or ground state is in some doubt; see the notes after the results.", "values": {"sites": {"Sr1": {"Vzz_1e21_V_per_m2": -6.96, "asymmetry": 0.04, "isotope": "87Sr", "quadrupole_coupling_size_MHz": 51.3, "highest_NQR_line_MHz": 8.55}, "Sr2": {"Vzz_1e21_V_per_m2": -6.89, "asymmetry": 0.01, "isotope": "87Sr", "quadrupole_coupling_size_MHz": 50.8, "highest_NQR_line_MHz": 8.47}, "Sr3": {"Vzz_1e21_V_per_m2": -14.5, "asymmetry": 0.06, "isotope": "87Sr", "quadrupole_coupling_size_MHz": 107, "highest_NQR_line_MHz": 17.8}, "As1": {"Vzz_1e21_V_per_m2": 31.0, "asymmetry": 0.16, "Vzz_axis": "towards a neighbouring As", "isotope": "75As", "quadrupole_coupling_size_MHz": 233, "highest_NQR_line_MHz": 117}, "As2": {"Vzz_1e21_V_per_m2": 30.6, "asymmetry": 0.14, "Vzz_axis": "towards a neighbouring As", "isotope": "75As", "quadrupole_coupling_size_MHz": 230, "highest_NQR_line_MHz": 115}, "O": {"Vzz_1e21_V_per_m2": -3.63, "asymmetry": 0.16, "isotope": "17O", "quadrupole_coupling_size_MHz": 2.25, "highest_NQR_line_MHz": 0.671}}}, "structure": {"cell": {"a": 11.026, "b": 11.139, "c": 4.761}, "sites": [["Sr", "4g", 0.0162, 0.1781, 0], ["Sr", "4g", 0.1812, 0.5078, 0], ["Sr", "4h", 0.2452, 0.7425, 0.5], ["As", "4h", 0.0095, 0.3889, 0.5], ["As", "4h", 0.1112, 0.984, 0.5], ["O", "4g", 0.2366, 0.2137, 0]], "relaxed_in": "r²SCAN+rVV10", "starting_structure": "a guess, made by putting other elements into a known structure and scaling its cell"}, "ground_state": {"method": "r²SCAN+rVV10", "program": "dft", "energy_above_hull_meV_per_atom": 31, "magnetic_order": "none"}, "notes_on_the_results": {"notes": ["By Löwdin's projections, As1's p orbital along the axis of Vzz holds 0.94 electrons, and the two across it 1.44 each on average; As2's p orbital along the axis of Vzz holds 0.95 electrons, and the two across it 1.44 each on average. These counts move charge from anions to cations, so they compare only between sites with like neighbours, and to about 0.03 electron. In our tests such counts followed large changes of a gradient, but not always those of about 10%.", "The remaining notes are on the crystal's structure and ground state.", "At its size, the gap in r²SCAN+rVV10 is typically 20 to 40% too narrow, by our tests, and can be under half the real one."]}, "run_times": {"this_property": ["r²SCAN+rVV10 single point with electric field gradients (24 atoms, 72 k-points): 17 s on 16 vCPUs (AMD EPYC).", "r²SCAN+rVV10 single point (24 atoms, 72 k-points): 22 s on 16 vCPUs (AMD EPYC).", "Together these used 10 vCPU-minutes."]}}